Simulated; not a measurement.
{"formula": "Ba2MgGa3", "space_group": "Cm", "property": "electric field gradients and quadrupole couplings", "method": {"name": "r²SCAN", "program": "dft", "known_error": "In our tests on 74 crystals, 83 quadrupole couplings of various elements lay typically 10% from the measured ones, and within 25% four times in five, though small ones can be far off."}, "notes": ["The gradients are for atoms at rest. Vzz is the tensor's principal value of largest size. A coupling is the size of eQVzz/h, for the isotope's tabulated quadrupole moment Q (Stone, IAEA, INDC(NDS)-0833, 2021). A site's number counts its element's sites in the structure's order."], "caution": "Some of these results are doubtful; see the notes after them.", "structure": {"cell": {"a": 11.536, "b": 4.975, "c": 8.004, "beta": 133.67}, "sites": [["Ba", "2a", 0, 0, 0], ["Ba", "2a", 0.5015, 0, 0.3805], ["Mg", "2a", 0.6678, 0, 0.9426], ["Ga", "2a", 0.1823, 0, 0.7752], ["Ga", "2a", 0.3181, 0, 0.6072], ["Ga", "2a", 0.8363, 0, 0.4447]], "relaxed_in": "r²SCAN", "starting_structure": "a calculated one, made by putting other elements into a structure from the Materials Project or the Crystallography Open Database and relaxing it with the learned potential PET-OMat"}, "values": {"sites": {"Ba1": {"Vzz_1e21_V_per_m2": 9.13, "asymmetry": 0.59, "isotope": "137Ba", "quadrupole_coupling_size_MHz": 52.1, "highest_NQR_line_MHz": 27.5}, "Ba2": {"Vzz_1e21_V_per_m2": 9.54, "asymmetry": 0.47, "isotope": "137Ba", "quadrupole_coupling_size_MHz": 54.4, "highest_NQR_line_MHz": 28.2}, "Mg": {"Vzz_1e21_V_per_m2": 0.33, "asymmetry": 0.03, "isotope": "25Mg", "quadrupole_coupling_size_MHz": 1.61, "highest_NQR_line_MHz": 0.482}, "Ga1": {"Vzz_1e21_V_per_m2": 3.94, "asymmetry": 0.7, "Vzz_axis": "towards a neighbouring Ga", "isotope": "69Ga", "quadrupole_coupling_size_MHz": 16.3, "highest_NQR_line_MHz": 8.78}, "Ga2": {"Vzz_1e21_V_per_m2": -2.67, "asymmetry": 0.55, "Vzz_axis": "towards a neighbouring Mg", "isotope": "69Ga", "quadrupole_coupling_size_MHz": 11.0, "highest_NQR_line_MHz": 5.79}, "Ga3": {"Vzz_1e21_V_per_m2": -2.37, "asymmetry": 0.89, "Vzz_axis": "at 60° to its shortest bond (to Ga)", "isotope": "69Ga", "quadrupole_coupling_size_MHz": 9.8, "highest_NQR_line_MHz": 5.5}}}, "ground_state": {"method": "r²SCAN", "program": "dft", "energy_above_hull_meV_per_atom": 56, "magnetic_order": "none"}, "notes_on_the_results": {"notes": ["By Löwdin's projections, Ga1's p orbital along the axis of Vzz holds 0.69 electrons, and the two across it 0.90 each on average; Ga2's p orbital along the axis of Vzz holds 0.87 electrons, and the two across it 0.69 each on average; Ga3's p orbital along the axis of Vzz holds 0.79 electrons, and the two across it 0.72 each on average. These counts move charge from anions to cations, so they compare only between sites with like neighbours, and to about 0.03 electron. In our tests such counts followed large changes of a gradient, but not always those of about 10%.", "At Ba1, Ba2 and Mg, a coarser mesh of k-points may change the gradient by up to a quarter, or by 0.04 × 10²¹ V/m² where it is small.", "Where the asymmetry is near 1, Vzz's sign and axis say little."]}, "run_times": {"this_property": ["r²SCAN single point with electric field gradients, 2 runs (6 atoms): 19 s (1,215 k-points) and 70 s (2,400 k-points) on 16 vCPUs.", "r²SCAN single point (6 atoms, 540 k-points): 49 s on 4 vCPUs (Intel Xeon).", "Together these used 27 vCPU-minutes."]}}